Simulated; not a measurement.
{"material": "amorphous Hf₅₅Ta₃₄Y₁₁ oxide", "family": "amorphous high-κ oxides", "design": {"base": "Hf", "second": "Ta", "second_percent": 34, "third": "Y", "third_percent": 11, "fourth": null, "fourth_percent": 0, "nitrogen": 0}, "nominal_atomic_percent": {"Hf": 17.66, "O": 67.9, "Ta": 10.91, "Y": 3.53}, "method": "One cell of this glass, which learned potentials quenched from the melt and DFT then relaxed. One cell's values scatter about the glass's. Springs kept the hot anions from pairing. So fast a quench leaves more disorder than a real glass has, and the composition may really crystallise or unmix. VASP then calculated the cells in r²SCAN+rVV10 at one k-point, without spin. A learned potential proposes how the ions follow a strain or a field, and directions in which it slides are pinned. That can leave one cell's modulus a fifth too high. The moduli are Voigt's averages, an upper bound. Neighbours are counted within 1.32 times the cation's usual distance to its three nearest anions, and their means are over the cations. The mean bond length averages each kind of bond's median. The formation energy is from the elements' crystals and molecules, with no correction. The electrons' responses are plain r²SCAN's. The spectrum is of independent electrons on a finer mesh, with the empty bands raised by HSE06's shift. Tauc's line is fitted where α is 30,000 to 200,000 per cm, and no gap is given where it ends well below the cells' lowest transitions. The index is at 633 nm, from ε∞ in a finite field, with that spectrum's dispersion.", "check_against_measurements": {"summary": "Against measurements on dense films and bulk glasses of oxides and oxynitrides, this method's mean error, and its root-mean-square error in a change, were: density 1% low and 5% (45 cases); Young's modulus 18% low and 21% (29 cases); index 1% high and 3% (34 cases); dielectric constant κ 3% low and 37% (76 cases); Tauc gap 13% low and 23% (31 cases, and 1 with no value). Over amorphous materials of all sorts, they were 1% high and 2% for 50 bond lengths, and 1% high and 13% for 53 coordination numbers. No formation energy or thermal conductivity was compared.", "properties": {"density": {"bar": "met", "least_change_taken_as_resolved": "12%"}, "Young's modulus": {"bar": "missed, with an error in a change of 21% (23% among films), against a bar of 11% and 64% for predicting no change", "least_change_taken_as_resolved": "26%"}, "refractive index": {"bar": "missed, with an error in a change of 4.1% among films, against a bar of 3.5% and 19% for predicting no change", "least_change_taken_as_resolved": "7%"}, "dielectric constant κ": {"bar": "missed, with an error in a change of 37% (45% among films), against a bar of 15% and 90% for predicting no change", "least_change_taken_as_resolved": "57%"}, "Tauc gap": {"bar": "missed, with an error in a change of 23%, against a bar of 9% and 39% for predicting no change", "least_change_taken_as_resolved": "26%"}, "mean bond length": {"bar": "missed, with an error in a change of 2.7% among films, against a bar of 2% and 22% for predicting no change", "least_change_taken_as_resolved": "4%"}, "mean coordination number": {"bar": "missed, with an error in a change of 13% (15% among films), against a bar of 10% and 69% for predicting no change", "least_change_taken_as_resolved": "17%"}}}, "atoms_in_the_cell": {"Hf": 17, "O": 66, "Ta": 11, "Y": 3}, "density_g_per_cm3": 8.523, "youngs_modulus_gpa": 144.27, "mean_coordination": 6.097, "mean_bond_length_angstrom": 2.079, "formation_energy_ev_per_atom": -3.481, "bulk_modulus_gpa": 120.37, "shear_modulus_gpa": 55.478, "failures": [], "structure_from_the_learned_potential": {"cubic_cell_side_angstrom": 10.753, "positions_angstrom": {"Hf": [[8.642, 6.637, 10.425], [4.555, 3.002, 0.243], [3.104, 4.691, 2.562], [8.994, 10.364, 4.803], [1.287, 4.541, 5.168], [0.157, 6.519, 1.876], [10.712, 2.4, 2.868], [1.003, 7.872, 4.93], [7.07, 1.184, 10.387], [3.159, 6.479, 7.789], [0.747, 10.035, 2.495], [7.38, 8.658, 1.847], [7.041, 1.374, 6.923], [1.141, 10.029, 7.334], [10.64, 6.547, 7.726], [7.076, 2.279, 3.081], [5.084, 4.258, 5.716]], "O": [[0.348, 2.439, 0.784], [9.94, 5.305, 0.685], [6.151, 6.284, 8.682], [8.288, 10.206, 6.674], [7.739, 1.248, 4.8], [7.049, 7.918, 6.476], [5.775, 10.422, 6.656], [1.629, 3.183, 6.718], [6.599, 10.182, 0.777], [4.123, 8.094, 7.012], [9.129, 7.758, 1.453], [7.691, 9.131, 3.859], [7.179, 2.645, 8.858], [1.393, 5.508, 8.499], [8.928, 5.575, 8.585], [10.412, 9.039, 3.924], [5.362, 6.165, 5.161], [10.681, 0.495, 6.131], [10.391, 2.862, 8.977], [1.069, 1.159, 8.299], [3.421, 6.564, 3.171], [1.842, 6.38, 6.091], [6.386, 3.679, 4.18], [9.834, 0.53, 3.002], [8.892, 3.23, 2.996], [5.297, 4.188, 9.568], [3.688, 2.685, 2.142], [5.269, 2.371, 6.699], [10.303, 5.141, 6.287], [3.721, 6.538, 9.713], [1.66, 8.189, 8.35], [3.601, 0.63, 4.907], [3.336, 4.23, 4.59], [1.006, 8.252, 1.234], [4.465, 8.065, 0.88], [6.802, 7.372, 0.358], [3.781, 10.202, 1.915], [4.864, 1.006, 10.269], [5.985, 7.583, 2.819], [3.88, 4.688, 7.274], [1.306, 3.872, 3.166], [4.715, 8.932, 4.44], [0.797, 10.602, 0.523], [2.837, 9.6, 10.08], [10.606, 2.942, 4.991], [6.976, 4.512, 6.726], [2.175, 8.793, 3.363], [7.357, 5.056, 10.568], [2.123, 9.304, 5.761], [10.563, 8.253, 6.541], [8.817, 2.517, 6.82], [9.011, 0.911, 10.657], [1.793, 5.507, 1.204], [5.518, 9.092, 9.172], [3.108, 0.073, 7.489], [8.086, 6.258, 4.367], [4.636, 4.926, 1.149], [10.613, 7.267, 9.832], [6.511, 2.506, 1.068], [5.585, 0.958, 3.116], [10.653, 9.983, 9.116], [1.655, 0.991, 2.992], [8.296, 8.262, 9.049], [7.191, 0.218, 8.643], [0.472, 6.199, 3.822], [2.816, 3.004, 9.969]], "Ta": [[4.597, 9.77, 10.62], [3.735, 0.962, 3.114], [10.679, 2.255, 6.974], [1.016, 8.812, 10.114], [10.72, 1.226, 10.095], [7.157, 4.588, 8.645], [6.687, 7.357, 4.702], [5.373, 6.133, 10.473], [7.139, 9.111, 7.935], [4.088, 9.768, 6.166], [3.991, 8.259, 2.803]], "Y": [[0.928, 4.339, 10.268], [8.601, 4.249, 5.138], [3.305, 2.345, 7.893]]}}, "structure_relaxed_by_dft": {"cubic_cell_side_angstrom": 10.734, "positions_angstrom": {"Hf": [[8.62, 6.623, 10.415], [4.547, 3.005, 0.248], [3.1, 4.698, 2.554], [8.997, 10.335, 4.8], [1.297, 4.531, 5.156], [0.148, 6.507, 1.881], [10.717, 2.382, 2.879], [1.018, 7.855, 4.927], [7.065, 1.195, 10.353], [3.151, 6.459, 7.795], [0.749, 9.999, 2.498], [7.377, 8.666, 1.834], [7.036, 1.367, 6.902], [1.131, 10.017, 7.33], [10.62, 6.536, 7.72], [7.071, 2.266, 3.064], [5.084, 4.261, 5.699]], "O": [[0.358, 2.416, 0.787], [9.901, 5.288, 0.704], [6.088, 6.287, 8.656], [8.288, 10.192, 6.671], [7.725, 1.227, 4.781], [7.037, 7.916, 6.445], [5.768, 10.412, 6.651], [1.641, 3.176, 6.703], [6.585, 10.178, 0.766], [4.11, 8.078, 7.014], [9.133, 7.782, 1.444], [7.679, 9.113, 3.848], [7.156, 2.643, 8.833], [1.384, 5.487, 8.492], [8.892, 5.565, 8.578], [10.398, 8.997, 3.924], [5.347, 6.167, 5.138], [10.662, 0.496, 6.118], [10.347, 2.855, 8.954], [1.063, 1.166, 8.293], [3.39, 6.565, 3.184], [1.827, 6.364, 6.102], [6.365, 3.66, 4.16], [9.824, 0.512, 3.006], [8.884, 3.202, 2.99], [5.274, 4.179, 9.541], [3.695, 2.688, 2.148], [5.276, 2.381, 6.678], [10.292, 5.08, 6.312], [3.672, 6.524, 9.723], [1.64, 8.151, 8.326], [3.601, 0.658, 4.91], [3.336, 4.229, 4.577], [1.044, 8.219, 1.244], [4.466, 8.04, 0.866], [6.799, 7.391, 0.355], [3.777, 10.182, 1.889], [4.847, 1.012, 10.235], [5.97, 7.577, 2.797], [3.878, 4.677, 7.261], [1.308, 3.869, 3.155], [4.725, 8.911, 4.443], [0.771, 10.551, 0.527], [2.826, 9.578, 10.049], [10.607, 2.927, 4.97], [6.975, 4.536, 6.699], [2.187, 8.804, 3.373], [7.311, 5.071, 10.554], [2.127, 9.291, 5.762], [10.538, 8.232, 6.523], [8.797, 2.504, 6.783], [8.989, 0.905, 10.664], [1.777, 5.491, 1.205], [5.52, 9.083, 9.159], [3.094, 0.079, 7.484], [8.087, 6.245, 4.329], [4.627, 4.929, 1.147], [10.594, 7.236, 9.827], [6.486, 2.505, 1.06], [5.59, 0.922, 3.086], [10.628, 9.971, 9.097], [1.661, 0.981, 2.978], [8.294, 8.224, 9.021], [7.186, 0.219, 8.626], [0.476, 6.175, 3.824], [2.8, 3.01, 9.969]], "Ta": [[4.587, 9.774, 10.6], [3.735, 0.962, 3.111], [10.665, 2.271, 6.966], [1.012, 8.784, 10.103], [10.7, 1.211, 10.076], [7.114, 4.592, 8.618], [6.684, 7.353, 4.672], [5.348, 6.16, 10.47], [7.131, 9.097, 7.916], [4.077, 9.751, 6.164], [3.995, 8.251, 2.792]], "Y": [[0.909, 4.323, 10.258], [8.592, 4.242, 5.109], [3.323, 2.361, 7.887]]}}, "run_times": ["melt and quench on the learned potential PET-MAD-S 1.6, 6 runs (96 to 100 atoms): 3,642 to 4,443 s each on 4 vCPUs (Intel Xeon).", "r²SCAN+rVV10 relaxation in VASP, 6 runs (96 to 100 atoms): 297 to 1,042 s each on 16 vCPUs (AMD EPYC, Intel Xeon).", "r²SCAN response to a field in VASP, 4 runs (96 to 100 atoms): 1,102 to 2,541 s each on 16 vCPUs (AMD EPYC, Intel Xeon).", "r²SCAN+rVV10 force constants in VASP, 4 runs (96 to 100 atoms): 473 to 845 s each on 16 vCPUs (AMD EPYC).", "r²SCAN+rVV10 elastic constants in VASP, 6 runs (96 to 100 atoms): 691 to 1,638 s each on 16 vCPUs (AMD EPYC, Intel Xeon).", "HSE06 levels in VASP, 4 runs (96 to 100 atoms): 211 to 488 s each on 16 vCPUs (AMD EPYC, Intel Xeon).", "r²SCAN optical spectrum in VASP, 4 runs (96 to 100 atoms): 559 to 860 s each on 16 vCPUs (AMD EPYC, Intel Xeon)."]}